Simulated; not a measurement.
{"formula": "Na2PtH6", "space_group": "Fm-3m", "property": "band gap under pressure", "method": {"name": "r²SCAN, from cells of slightly less and more volume with the shape and atoms relaxed, at 0 K", "program": "dft", "known_error": "In our tests of r²SCAN on nine mostly stiff crystals without moments, the gap's dE/d ln V was on average 1.0 eV from the measured one and its dE/dP 7 meV per GPa, though a soft crystal's error per GPa can be many times that."}, "notes": ["The slopes leave out spin–orbit coupling, which can change them.", "The remaining notes are on the crystal's structure and ground state.", "The gap in r²SCAN is typically 20 to 30% too narrow, by our tests.", "With spin–orbit coupling a gap in r²SCAN is usually too narrow, so it needn't be nearer the real one than the gap without."], "caution": "Some of these results are doubtful; see the notes after them.", "values": {"gap_slope_with_pressure_meV_per_GPa": -72.0, "gap_slope_with_log_volume_eV": 1.86, "least_direct_gap_slope_with_log_volume_eV": 0.43, "hydrostatic_bulk_modulus_GPa": 25.9}, "structure": {"cell": {"a": 7.266}, "sites": [["Na", "8c", 0.25, 0.25, 0.25], ["Pt", "4a", 0, 0, 0], ["H", "24e", 0.2251, 0, 0]], "relaxed_in": "r²SCAN", "starting_structure": "a calculated one from the Materials Project"}, "ground_state": {"method": "r²SCAN", "program": "dft", "energy_above_hull_meV_per_atom": 0, "band_gap_eV": 3.98, "band_gap_with_spin_orbit_eV": 3.83, "magnetic_order": "none"}, "notes_on_the_results": {"notes": ["With 2% less and more volume (steps of 0.02 in ln V), and the shape and atoms relaxed, the pressure changes by +0.54 and −0.50 GPa, which is a bulk modulus of 25.9 GPa.", "The r²SCAN gap changes by −38 meV when squeezed and by +36 meV when stretched, so dE/d ln V is 1.86 eV and dE/dP is −72.0 meV per GPa.", "The least direct gap changes by −9 meV when squeezed and by +8 meV when stretched, so its dE/d ln V is 0.43 eV and its dE/dP is −16.5 meV per GPa.", "A slope of under 1 eV in the volume is within the method's error, so even its sign is unsure."]}, "run_times": {"this_property": ["r²SCAN relaxation in a fixed cell, 3 runs (9 atoms, 432 k-points, 3 steps): 7 s each on 4 vCPUs, summing to 21 s.", "r²SCAN single point with band energies, 3 runs (9 atoms, 5×5×5 k-mesh, bands at 22 k-points): 5 s each on 4 vCPUs (AMD EPYC), summing to 15 s.", "Together these used 2.4 vCPU-minutes."]}}